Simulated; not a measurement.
{"formula": "Ca2ZrO4", "space_group": "Pbam", "property": "point defect", "of": {"defect": "interstitial Zr"}, "method": {"name": "HSE06 supercell at one k-point, with the atoms held where r²SCAN left them after a search in PBEsol, and corrected for its size", "program": "VASP 6.6.1, with our DFT code for the band gap and the permittivities, and pydefect 0.10.1 for the correction", "known_error": "This sort of defect wasn't checked systematically, but donors' levels deeper than 0.1 eV were 0.3 eV from measured ones on average, and anion vacancies' 0.5 eV."}, "notes": ["Charges from +4 to 0 were calculated, in a supercell of 84 atoms whose images lie 11.4 Å apart. There, at one mean-value k-point, away from Γ, VASP relaxed 15 defect structures with PBEsol, and then, with r²SCAN, the best at each charge that the defect held. A relaxation stops, often at its first step in the second functional, once it is predicted to gain under 4 meV more in the first or 8 meV in the second, and that gain is counted. One that runs out of steps may have up to 50 meV left. The size correction (after Kumagai and Oba) uses a static permittivity of 13 to 25 by axis.", "VASP then ran HSE06 on five of the defect's structures and on the perfect cell, with the atoms held. Those are the states that were stable in r²SCAN or might become so, with any other spin that lay lowest in PBEsol but that neither of the two could hold, and the hybrid hasn't tested any other charge. The valence-band top is the perfect cell's highest level, moved by r²SCAN's step from its k-point to the true top, and the gap of 5.5 eV is HSE06's by our DFT code.", "Each charge's spin was chosen at a k-point that splits degenerate levels, and in PBEsol unless another came close there, so a higher one may be the true one. Only its likeliest places were calculated, so a lower one may have been missed. Only the nearest neighbours are listed, so longer bonds may be left out.", "The remaining notes are on the crystal's structure and ground state.", "The gap in r²SCAN is typically 20 to 30% too narrow, by our tests."], "caution": "Some of these results are doubtful; see the notes after them.", "values": {"host_band_gap_eV": 5.46, "stable_charges": [4, 3, 2, 1, 0], "further_charges_may_be_stable": true, "transition_levels": [{"charges": "+4/+3", "above_valence_band_eV": 3.44, "below_conduction_band_eV": 2.03}, {"charges": "+3/+2", "above_valence_band_eV": 3.49, "below_conduction_band_eV": 1.97}, {"charges": "+2/+1", "above_valence_band_eV": 4.41, "below_conduction_band_eV": 1.05}, {"charges": "+1/0", "above_valence_band_eV": 4.99, "below_conduction_band_eV": 0.47}]}, "structure": {"cell": {"a": 5.716, "b": 9.854, "c": 3.289}, "sites": [["Ca", "4g", 0.0667, 0.3197, 0], ["Zr", "2b", 0, 0, 0.5], ["O", "4g", 0.2293, 0.0439, 0], ["O", "4h", 0.1389, 0.8055, 0.5]], "relaxed_in": "r²SCAN", "starting_structure": "a calculated one from the Open Quantum Materials Database"}, "ground_state": {"method": "r²SCAN", "program": "our DFT code", "energy_above_hull_meV_per_atom": 0, "magnetic_order": "none"}, "notes_on_the_results": {"notes": ["As the Fermi level rises through the gap, the defect's charge goes from +4 to +3, then +2, then +1, then 0. (+4/+3) lies 3.44 eV above the valence-band top and 2.03 eV below the conduction-band bottom. (+3/+2) lies 3.49 eV above the valence-band top and 1.97 eV below the conduction-band bottom. (+2/+1) lies 4.41 eV above the valence-band top and 1.05 eV below the conduction-band bottom. (+1/0) lies 4.99 eV above the valence-band top and 0.47 eV below the conduction-band bottom. No negative state was found to be stable in the gap.", "Counting from the valence-band top, the study from r²SCAN's energies, in the same gap, has (+4/+3) at 3.38 eV; (+3/+2) at 3.46 eV; (+2/+1) at 4.27 eV; (+1/0) at 4.84 eV.", "At a charge of +4, it has 6 O at 2.05 to 2.30 Å. At a charge of +3, with one unpaired electron and 75% of the atoms' spin on one Zr, it has 5 O at 2.07 to 2.34 Å. At a charge of +2, with two unpaired electrons and 76% of the atoms' spin on one Zr, it has 6 O at 2.26 to 2.63 Å. At a charge of +1, with one unpaired electron and 69% of the atoms' spin on one Zr, it has 6 O at 2.29 to 2.60 Å. At a charge of 0, with two unpaired electrons and 68% of the atoms' spin on one Zr, it has 5 O at 2.25 to 2.74 Å and 2 Ca at 2.71 Å.", "Where Zr has a partly filled d or f shell, its levels are less sure, since its structures and spins come from semilocal functionals, and a hybrid too can misplace such a shell. No run was made at a negative charge, since the search stops where PBEsol shows no level of the defect's own for more electrons, so such a state isn't ruled out.", "The charge +3 is stable by only 0.03 eV, which is within this method's error, so it may not be stable at all. HSE06 often makes so wide a gap too narrow, by a few tenths of an eV or, in the widest, by over 2 eV, so levels may lie further from one edge or both than is given, and one just inside the true gap may be missed.", "The remaining notes are on the crystal's structure and ground state.", "Learned potentials relaxed some other structures of this formula and put them higher, and DFT didn't calculate them, so one may still be lower."]}, "run_times": {"this_property": ["Our DFT code, r²SCAN single point (14 atoms, 60 k-points): 12 s on 4 vCPUs (Intel Xeon Platinum 8259CL).", "Our DFT code, HSE06 single point with band energies (14 atoms, 30 k-points, bands at 1 k-point): 30 s on 16 vCPUs (AMD EPYC).", "Our DFT code, r²SCAN single point with band energies (14 atoms, 135 k-points, bands at 4 k-points): 13 s on 4 vCPUs (Intel Xeon 6975P-C).", "Our DFT code, r²SCAN DFPT Γ-point phonons, permittivity and Born charges with their ground state (14 atoms, 60 k-points, further k-points of its own for the field's response): 68 s on 4 vCPUs (Intel Xeon 6975P-C).", "pydefect, finite-size charge corrections, 20 runs: 2 to 3 s each on 4 vCPUs, summing to 43 s.", "Its runs, timed or not, include those on the perfect crystal, and the semilocal search for the defect's structures."]}}